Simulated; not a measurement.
{"property": "core-level binding energies and their shifts (XPS)", "surface": "α-cristobalite SiO₂(101) with 4.9 single silanols per nm²", "species": "What this step leaves on the surface.", "step": "Addition across a double bond, on α-cristobalite SiO₂(101) with 4.9 single silanols per nm²: first VO(OiPr)₃ binds at O–H and loses OiPr as iPrOH; and in this step H₂O adds across the grafted group's double bond to O", "equation": "O–VO(OiPr)₂* + H₂O → O–V(OH)₂(OiPr)₂*", "notation": "A star marks what is bound to the surface. The atoms before a grafted atom count the surface's hydrogens that its ligands have taken, and it may be bonded to more. OiPr is isopropoxo.", "molecules": ["VO(OiPr)₃, triisopropoxooxovanadium", "H₂O, water"], "structure_from": "r²SCAN+rVV10 in our DFT code relaxed it, after a search with a learned potential. In that functional the step's energy is -0.00 eV, where a negative one is downhill. That doesn't show that the step occurs, and the product may have lower forms.", "slab": "The slab was cut from the bulk crystal, with two sheets of tetrahedra. Its lowest layers are held at the bulk's places, and their cut bonds are capped with H. Its top was annealed with the learned potential PET-MAD-S 1.6, and r²SCAN+rVV10 then chose among several forms. Here its cell has 68 O, 32 Si, 31 H, V and 6 C in all, on 1.63 nm², which makes 0.61 of the added species per nm².", "definition": "A binding energy is the energy that takes one electron out of that atom's core shell, with the other electrons relaxed and the nuclei held, as in the main line of an X-ray photoelectron spectrum (XPS). It counts from the clean face's vacuum level, with the substrate's own lines held where they are on the clean face, as spectra are aligned in practice. A measured spectrum counts from the sample's Fermi level, and so lies several eV lower, so it's the distances between the lines here, the substrate's included, that compare with one. A shift is this line less the other, so that a positive one is a higher binding energy. Its initial-state part is the change in the depth of the shell's Kohn–Sham level without a hole, and its final-state part is the rest, which is negative where the hole is better screened. Satellites, multiplets and vibrations are left out.", "method": "Plane-wave PAW DFT in VASP 6.6.1, in r²SCAN, HSE06 and PBEsol, all on that one structure, with a cutoff of 450 eV, real-space projectors, Gaussian smearing of 0.05 eV, the Γ point, and the Coulomb kernel cut off across the vacuum. The PAW files are O, Si_GW, H, V_sv and C. Each energy is the difference of two self-consistent total energies, with and without the hole (ΔSCF). The hole is spherical and has no spin, and the rest of the core is frozen. The runs have no spin. The electron leaves the slab. Our own classical correction turns the thin slab, with a hole in every cell, into a thick solid with one hole. It treats the hole as a charge in a layered dielectric (after Komsa and Pasquarello, Phys. Rev. Lett. 110, 095505, 2013), whose permittivity is the slab's own answer to a field in r²SCAN. With a hole the bands' fillings are held, with few or no empty bands, so VASP's warnings of too few bands and of their order are expected. The energy is minimised until a step gains under 3 meV, or for at most 16 steps (twice, if those still gain over 30), in PBEsol from the ground state's orbitals, and then in each other functional from the last one's. That aims at the state which grows out of the ground state, though where the hole pulls an empty level down, electrons can drift into it. Charges are Bader's, from critic2, and count the hole's own. They're only a rough guide to a shift, since a hole makes its atom's basin swell, and the border between two atoms of one element moves easily. So a species' gain of Bader electrons overstates what the hole draws from the slab, most of all where its atom is bonded to the surface. A bond here is a distance within about 0.4 Å of the sum of two covalent radii.", "scale": "The calculation gives only differences, so each functional is made to match one measured line of each element, which no shift depends on: V 2p3/2 at 512.1 eV from the Fermi level in vanadium (as given by the X-Ray Data Booklet), with HSE06 made to match r²SCAN on VOCl3 gas instead; O 1s at 539.9 eV in H2O gas (as given by Ozaki et al., 2016); C 1s at 290.84 eV in CH4 gas (as given by Wang and Chong, 2025); Si 2p3/2 at 107.1 eV in SiH4 gas (our estimate from the 107.3 eV that Ozaki et al., 2016 give for Si 2p, which we take for the doublet's centre). ", "known_errors": "Our lab check was on OH, water and small molecules on oxides, half of them on TiO₂. r²SCAN missed 14 measured shifts between two lines of one element in one sample by 0.30 eV on average, or 11% of their mean size (HSE06 by 0.31 eV and PBEsol by 0.29 eV), and by 1.1 at most, and had the right sign in 14 of the 14 of 0.2 eV or more. It missed 4 distances between lines of unlike elements by 0.34 eV on average, or 0.16% (HSE06 by 0.26 eV and PBEsol by 0.53 eV), and by 0.5 at most. That met our own marks. It had no case like this one, with such a species on this sort of substrate, so these values' errors may be larger. A transition metal's own line in a compound is less sure: r²SCAN missed 6 measured shifts of Ti, Cr, Fe and Co between gases by 0.45 eV on average, or 18% (HSE06 by 0.30 eV). The scale of V is set in a metallic crystal, and carries over to other materials less well. On such scales r²SCAN's binding energies of gases were off from measurements by -0.1 to +0.1 eV for Sn, -1.2 to -0.3 eV for Ti, -1.1 to -0.3 eV for Cr, +0.3 to +0.4 eV for Fe and +0.2 to +0.9 eV for Co (at most 0.3%), and no other element was tested. A distance between such a line and another element's has that error too, and shifts between like compounds should be surer. On the molecules by which we chose the PAW files, r²SCAN's shifts differed on average from those of all-electron PySCF, whose whole core relaxes, by 0.21 eV for V (5%; 2 molecules; 0.01 eV in the final-state part alone), 0.03 eV for O (2%; 8 molecules; 0.05 eV in the final-state part alone), 0.05 eV for C (1%; 10 molecules; 0.03 eV in the final-state part alone) and 0.18 eV for Si (7%; 6 molecules; 0.11 eV in the final-state part alone). In tests on a few insulators and semiconductors, a line moved by 0.03 eV on average and 0.16 at most with the holes twice as far apart, at the same coverage (21 holes, in PBEsol); by 0.03 eV on average and 0.10 at most with a thicker slab (9 holes, in PBEsol); by 0.01 eV on average and 0.08 at most with a finer k-mesh (15 holes, in PBEsol); by 0.03 eV on average and 0.13 at most with a cutoff of 600 eV and exact projectors (9 holes, in r²SCAN). Between our thin slabs of one compound, the distance of the substrate's own lines from each other varies by up to about 0.4 eV (0.7 in SrTiO₃). No shift of a surface species from a free molecule was checked against measurements, and such a one also has the error of the face's vacuum level. The lines are for this coverage, and include the field of the species in the other cells. In three PBEsol tests outside metals, a quarter of the coverage moved a line by 0.14 to 0.37 eV, or 14 to 27% of the species' change to the vacuum level. A line also depends on its structure: bonds 0.02 Å shorter moved one molecule's Hf 4f by 0.22 eV.", "substrate": {"about": "Its own lines are of a hole on one atom near the clean slab's middle, which is only 4 Å under its outermost atoms, moved by their initial-state shifts to the mean of that element's atoms there.", "binding_energy_eV": {"Si 2p3/2": {"r²SCAN": 108.64, "HSE06": 108.69, "PBEsol": 108.4}, "O 1s": {"r²SCAN": 537.97, "HSE06": 537.95, "PBEsol": 537.94}}, "electronic_permittivity_in_the_slab's_middle_in_r²SCAN": 2.2, "change_of_the_vacuum_level_from_the_clean_face's_in_r²SCAN_eV": -0.43}, "lines": [{"line": "V 2p3/2", "atom": "V1", "which_is": "V in C6H16O4V, bonded to 4 O, and to O of the surface", "atoms_like_it_with_itself": 1, "bond_lengths_ang": {"O": [1.73, 1.77, 1.78, 1.92], "surface O": [1.83]}, "height_over_the_clean_face's_outermost_heavy_atom_ang": 1.4, "doubt": "Its energy was slow to settle, probably as electrons drifted into a level that the hole pulls down. So every functional's value may include some or all of that transfer, and a measured line may be split, or lie higher. ", "binding_energy_eV": {"r²SCAN": 523.54, "HSE06": 523.9, "PBEsol": 522.98}, "shifts": [{"from": "free VO(OiPr)3's V bonded to 4 O", "eV": {"r²SCAN": 1.21, "HSE06": 1.39, "PBEsol": 1.1}, "initial-state_part_in_r²SCAN_eV": 2.35, "final-state_part_in_r²SCAN_eV": -1.14}], "in_r²SCAN": {"bader_charge_without_and_with_the_hole_e": [2.29, 1.96], "species'_gain_of_bader_electrons_with_the_hole": 0.35, "correction_for_the_hole's_images_already_included_eV": 2.17}}, {"line": "O 1s", "atom": "O2", "which_is": "O in C6H16O4V, bonded to H and V", "atoms_like_it_with_itself": 2, "bond_lengths_ang": {"H": [0.97], "V": [1.92]}, "hydrogen_bonds": ["accepted from O, 1.94 Å from the H", "accepted from O, 1.76 Å from the H", "donated to O, 1.85 Å from the H"], "height_over_the_clean_face's_outermost_heavy_atom_ang": 0.7, "binding_energy_eV": {"r²SCAN": 537.18, "HSE06": 537.23, "PBEsol": 537.19}, "shifts": [{"from": "the substrate's own line", "eV": {"r²SCAN": -0.79, "HSE06": -0.72, "PBEsol": -0.75}, "initial-state_part_in_r²SCAN_eV": 0.07, "final-state_part_in_r²SCAN_eV": -0.86}, {"from": "free H2O's O bonded to 2 H", "eV": {"r²SCAN": -2.72, "HSE06": -2.67, "PBEsol": -2.71}, "initial-state_part_in_r²SCAN_eV": 0.65, "final-state_part_in_r²SCAN_eV": -3.37}], "in_r²SCAN": {"bader_charge_without_and_with_the_hole_e": [-1.25, -0.81], "species'_gain_of_bader_electrons_with_the_hole": 0.17, "range_of_the_like_atoms'_initial-state_shifts_from_this_one_eV": [0.0, 0.27], "correction_for_the_hole's_images_already_included_eV": 2.13}}, {"line": "C 1s", "atom": "C3", "which_is": "C in C6H16O4V, bonded to H, O and 2 C", "atoms_like_it_with_itself": 2, "bond_lengths_ang": {"H": [1.09], "O": [1.45], "C": [1.51, 1.51]}, "height_over_the_clean_face's_outermost_heavy_atom_ang": 2.3, "binding_energy_eV": {"r²SCAN": 292.02, "HSE06": 292.11, "PBEsol": 292.01}, "shifts": [{"from": "free VO(OiPr)3's C bonded to H, O and 2 C", "eV": {"r²SCAN": 0.06, "HSE06": 0.08, "PBEsol": 0.02}, "initial-state_part_in_r²SCAN_eV": 0.7, "final-state_part_in_r²SCAN_eV": -0.64}], "in_r²SCAN": {"bader_charge_without_and_with_the_hole_e": [0.51, -0.58], "species'_gain_of_bader_electrons_with_the_hole": 0.14, "range_of_the_like_atoms'_initial-state_shifts_from_this_one_eV": [0.0, 0.08], "correction_for_the_hole's_images_already_included_eV": 2.26}}, {"line": "O 1s", "atom": "O4", "which_is": "O in C6H16O4V, bonded to C and V", "atoms_like_it_with_itself": 2, "bond_lengths_ang": {"C": [1.45], "V": [1.77]}, "hydrogen_bonds": ["accepted from O, 1.79 Å from the H"], "height_over_the_clean_face's_outermost_heavy_atom_ang": 1.4, "binding_energy_eV": {"r²SCAN": 537.37, "HSE06": 537.42, "PBEsol": 537.44}, "shifts": [{"from": "the substrate's own line", "eV": {"r²SCAN": -0.6, "HSE06": -0.53, "PBEsol": -0.5}, "initial-state_part_in_r²SCAN_eV": 0.73, "final-state_part_in_r²SCAN_eV": -1.33}, {"from": "free VO(OiPr)3's O bonded to C and V", "eV": {"r²SCAN": 0.55, "HSE06": 0.58, "PBEsol": 0.51}, "initial-state_part_in_r²SCAN_eV": 1.4, "final-state_part_in_r²SCAN_eV": -0.85}], "in_r²SCAN": {"bader_charge_without_and_with_the_hole_e": [-1.03, -0.67], "species'_gain_of_bader_electrons_with_the_hole": 0.19, "range_of_the_like_atoms'_initial-state_shifts_from_this_one_eV": [0.0, 0.11], "correction_for_the_hole's_images_already_included_eV": 2.19}}, {"line": "C 1s", "atom": "C5", "which_is": "C in C6H16O4V, bonded to 3 H and C", "atoms_like_it_with_itself": 4, "bond_lengths_ang": {"H": [1.09, 1.09, 1.09], "C": [1.51]}, "height_over_the_clean_face's_outermost_heavy_atom_ang": 1.3, "binding_energy_eV": {"r²SCAN": 290.14, "HSE06": 290.16, "PBEsol": 290.1}, "shifts": [{"from": "free VO(OiPr)3's C bonded to 3 H and C", "eV": {"r²SCAN": -0.17, "HSE06": -0.18, "PBEsol": -0.23}, "initial-state_part_in_r²SCAN_eV": 0.51, "final-state_part_in_r²SCAN_eV": -0.68}], "in_r²SCAN": {"bader_charge_without_and_with_the_hole_e": [0.03, -1.1], "species'_gain_of_bader_electrons_with_the_hole": 0.07, "range_of_the_like_atoms'_initial-state_shifts_from_this_one_eV": [-0.04, 0.13], "correction_for_the_hole's_images_already_included_eV": 2.19}}, {"line": "O 1s", "atom": "O6", "which_is": "surface O bonded to Si, and to V of the species", "atoms_like_it_with_itself": 1, "bond_lengths_ang": {"Si": [1.62], "species V": [1.83]}, "height_over_the_clean_face's_outermost_heavy_atom_ang": -0.3, "binding_energy_eV": {"r²SCAN": 536.89, "HSE06": 536.92, "PBEsol": 536.95}, "shifts": [{"from": "the substrate's own line", "eV": {"r²SCAN": -1.08, "HSE06": -1.04, "PBEsol": -1.0}, "initial-state_part_in_r²SCAN_eV": 0.04, "final-state_part_in_r²SCAN_eV": -1.12}], "in_r²SCAN": {"bader_charge_without_and_with_the_hole_e": [-1.35, -0.83], "correction_for_the_hole's_images_already_included_eV": 2.11}}], "agreement_of_the_functionals": {"shifts_whose_sign_they_agree_on": 7, "shifts_whose_sign_they_disagree_on": 0, "other_shifts_within_0.1_eV_of_zero_in_one_or_more": 1, "their_mean_span": "0.10 eV, or 11% of the shifts' mean size"}, "clean_face's_top_atoms'_binding_energies_in_r²SCAN_eV": ["O bonded to H and Si, 0.3 Å deep: 538.52", "O bonded to 2 Si, 1.3 Å deep: 538.13", "O bonded to 2 Si, 1.9 Å deep: 538.04", "O bonded to 2 Si, 2.9 Å deep: 537.98"], "structure": {"about": "In Å, with z along the outward normal. The atoms with lines are numbered, and the rest of the species and the slab's nearest atoms follow.", "cell_ang": [[12.857, 0.0, 0.0], [-2.052, 12.692, 0.0], [0.0, 0.0, 23.0]], "atoms": ["V1 0.00 0.00 0.00", "O2 1.17 -1.34 -0.72", "C3 1.18 2.49 0.97", "O4 0.37 1.73 0.02", "C5 -2.73 -2.26 -0.11", "O6 -0.68 0.05 -1.69", "H 1.74 -0.92 1.41", "O 0.98 -0.34 1.45", "C -3.90 -0.38 1.11", "C -2.81 -0.77 0.15", "O -1.55 -0.32 0.69", "H -3.91 0.70 1.28", "H -4.87 -0.67 0.68", "H -3.78 -0.89 2.06", "H -2.93 -0.23 -0.80", "H -2.55 -2.80 0.83", "H -1.94 -2.51 -0.81", "H -3.68 -2.61 -0.53", "C 0.27 2.99 2.07", "C 1.89 3.60 0.22", "H 0.85 3.55 2.80", "H -0.22 2.16 2.57", "H -0.50 3.65 1.66", "H 1.91 1.78 1.36", "H 2.57 4.11 0.91", "H 2.47 3.21 -0.61", "H 1.18 4.34 -0.16", "H 0.84 -1.60 -1.59", "Si -0.81 -0.54 -3.19", "H 2.47 -0.21 -1.07", "H -0.58 2.92 -0.93", "O 0.06 -1.92 -3.24", "H 2.56 -2.62 -1.14", "O -0.21 0.53 -4.24", "O -6.21 -2.63 -1.23", "O -1.11 3.64 -1.32", "O -2.31 -0.95 -3.57", "O -1.10 -4.27 -2.69", "O 3.09 0.54 -1.23", "O 0.59 5.27 -2.67", "O -4.77 -1.02 -2.66", "O 3.18 -3.23 -1.58", "O 1.74 1.95 -3.09", "Si -0.06 -3.49 -3.66", "O 4.35 2.22 -2.70", "O -3.60 1.28 -3.29", "Si 3.12 1.16 -2.71", "Si -3.78 -0.28 -3.69", "O -3.68 -4.37 -3.13", "O 1.41 -4.10 -3.45", "Si -0.70 4.29 -2.75", "Si -6.06 -2.00 -2.72"]}, "run_times": ["the ground state of a slab in VASP, in PBEsol and then r²SCAN and then HSE06, with its answer to a field (138 atoms): 1,648 s on 16 vCPUs (AMD EPYC).", "a core hole of a slab in VASP, in PBEsol and then r²SCAN and then HSE06, 6 runs (138 atoms): 775 to 1,443 s each on 16 vCPUs (AMD EPYC, Intel Xeon)."]}